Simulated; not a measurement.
{"material": "amorphous SiO₂/largely crystalline HfO₂ with an oxide layer of 75% Mo and 25% Pb", "family": "dipole layers between amorphous silica and largely crystalline hafnia", "design": {"dopant": "Mo", "codopant": "Pb", "share": 25}, "added_cations_1e14_per_cm2": {"Mo": 5.44, "Pb": 1.81}, "method": "Learned potentials made this structure. NEP89 quenched the two films, and PET-MAD relaxed them, and then, with every mass set to 25 u, melted the middle of the stack at 5000 K, held it at 3200 K for 4.5 ps, cooled it to 1400 K in 9 ps and then to 100 K, and relaxed it. r²SCAN at 500 eV (PAW, Γ point, dipole correction) then relaxed it for up to 12 steps, towards 0.12 eV/Å. Atoms tagged 0 stayed where the potentials put them, and those tagged 2 moved as one body. The undoped stacks' and crystalline oxides' values were calculated beforehand in the DFT code, with the same PAW files. A threshold shift is the vacuum step of a blank, which is the same stack with a layer of HfO₂, less this stack's.", "check_against_measurements": "This method missed its check: for six elements, differences between mean shifts were 0.32 V off, where 0.25 was allowed and predicting no change gives 0.44. That supports a large change's direction, and not its size. The other quantities are unchecked. No measured shift was compared for Mo. No measured shift was compared for Pb.", "limits": "There is no silicon channel, gate metal or fixed charge, and the layer was put at the interface by hand. The potentials have no explicit long-range electrostatics. PET-MAD's energies favour large dipoles more than r²SCAN's do, so it probably exaggerates differences between layers. The slab's free faces can set its gap. The melt's height is fixed by an assumed volume for each oxide, which the added thickness mostly repeats.", "note": "This is one small glass. Its step scatters from glass to glass by 0.6 to 1.2 V, depending on the layer, so only the mean of many is a prediction. A state's shares are as the DFT code divides it among the atoms, and another division would give other shares.", "zero_of_the_shifts": "The blank only adds HfO₂ to HfO₂, which should shift nothing, yet its vacuum step lies 0.26 ± 0.05 V from that of the stack with no layer, for an unknown cause. So the zero of these shifts is unsure by about that much, and those from the blank were mostly more negative than the measured ones.", "threshold_shift_of_all_cells_V": {"mean": -0.467, "standard_error": 0.072, "cells": 124, "mean_from_the_stack_with_no_layer": -0.209}, "r2SCAN": {"vacuum_step_hafnia_less_silica_eV": -0.726, "slab_gap_eV": 2.072, "highest_filled_state_shares": {"O": 0.94, "Si": 0.0, "Hf": 0.05, "Mo": 0.0, "Pb": 0.0}, "lowest_empty_state_shares": {"O": 0.35, "Si": 0.0, "Hf": 0.04, "Mo": 0.58, "Pb": 0.03}, "threshold_shift_V": -0.64, "largest_force_left_eV_per_angstrom": 0.101, "dopants": {"Mo": {"effective_coordination_number": 4.17, "oxygen_bond_angstrom": 1.813, "share_of_its_oxygens_on_Si": 0.11, "share_of_its_oxygens_on_Hf": 0.54}, "Pb": {"effective_coordination_number": 4.21, "oxygen_bond_angstrom": 2.439, "share_of_its_oxygens_on_Si": 0.0, "share_of_its_oxygens_on_Hf": 0.78}}, "Si_O_Si_bridges": 46, "oxygens_on_one_Si": 4, "O_O_bonds": 0}, "structure_from_the_learned_potentials": {"cell_angstrom": [10.5, 10.5, 31.0], "elements": "O O O O O Si Si O Si Si Si Si O O O O O O Si O O O Si O Si Si O Si Si O O O O O O Si O O O O Si O O O O Si Si Si O O O Si Si Si O O O O O O O Si O O O Si O O Si Si O O Hf O O O Hf Hf O O O O Hf O O Hf O O Hf O Hf O O O Hf O O O O O Hf Hf O O O O O O O Hf O O O O O O O Hf Hf Hf Hf O O O O O Hf O O Hf Hf O O Hf Hf O O Hf Hf O Hf Hf O O Mo O O O O O O O O Pb O O O Pb O O O Mo O O Mo O O O Mo O Mo Mo", "tags": "0001110111010010110000111011001110100011000101001010110000100111100011111221121121211121112222111222211222222112111211222111222222121121121112211111111111111111111111111111", "positions_angstrom": [[0.65, 7.372, 8.857], [7.923, 1.244, 9.086], [8.606, 9.774, 6.073], [2.883, 2.907, 13.349], [2.99, 9.481, 10.645], [9.048, 6.538, 11.51], [7.054, 9.508, 6.516], [7.444, 6.225, 11.392], [8.287, 2.813, 9.396], [6.911, 5.504, 10.013], [3.577, 5.791, 7.448], [3.132, 8.214, 11.627], [9.646, 9.429, 8.381], [1.666, 3.479, 5.521], [9.174, 7.772, 10.5], [0.365, 2.667, 7.619], [0.794, 3.427, 12.08], [3.822, 7.067, 10.779], [6.63, 6.561, 7.251], [2.725, 1.775, 7.142], [2.504, 6.864, 6.849], [7.392, 6.573, 8.696], [2.952, 1.354, 12.881], [1.912, 1.071, 11.668], [7.45, 2.474, 13.164], [6.426, 0.661, 8.823], [5.723, 0.773, 10.294], [9.84, 3.658, 11.492], [10.016, 9.482, 6.812], [9.395, 3.806, 5.748], [9.677, 2.698, 10.2], [9.789, 5.198, 10.978], [4.116, 8.587, 12.874], [0.58, 0.2, 6.63], [7.23, 0.887, 12.616], [1.262, 1.297, 7.632], [8.175, 3.65, 8.061], [7.003, 2.709, 5.822], [7.419, 3.946, 10.216], [5.318, 5.238, 9.98], [0.353, 3.848, 6.472], [1.536, 0.612, 9.061], [5.041, 6.431, 7.54], [4.436, 0.878, 12.51], [3.737, 4.37, 6.702], [0.898, 6.894, 13.343], [5.783, 1.675, 6.131], [3.136, 2.977, 6.137], [8.759, 3.259, 12.625], [4.432, 2.27, 5.404], [2.515, 0.331, 14.099], [7.929, 3.869, 6.475], [3.762, 5.551, 10.266], [1.71, 10.471, 10.508], [6.676, 9.743, 8.088], [6.801, 7.912, 6.346], [5.627, 1.62, 7.766], [6.175, 0.134, 5.689], [1.063, 7.716, 14.721], [0.434, 5.36, 7.089], [0.163, 8.031, 6.396], [10.238, 8.526, 9.585], [0.417, 9.531, 10.655], [6.079, 2.898, 12.303], [1.712, 7.724, 12.21], [0.928, 6.899, 7.302], [2.892, 5.455, 8.879], [7.207, 5.324, 6.364], [5.832, 1.321, 11.837], [2.123, 4.147, 12.597], [3.086, 4.607, 11.378], [1.638, 5.436, 13.458], [10.053, 2.481, 20.291], [1.471, 0.118, 23.583], [10.216, 8.223, 25.593], [6.643, 1.33, 21.886], [7.922, 1.88, 16.56], [3.219, 1.534, 24.066], [10.211, 5.794, 16.394], [1.276, 9.344, 19.749], [6.72, 0.164, 25.538], [6.58, 0.266, 16.212], [10.217, 6.783, 24.07], [6.85, 4.09, 21.624], [4.705, 6.544, 20.0], [8.37, 10.342, 21.464], [4.967, 7.897, 23.779], [1.422, 6.68, 20.102], [1.452, 10.475, 21.52], [0.926, 1.692, 15.919], [4.968, 9.37, 25.168], [8.479, 5.369, 23.584], [3.218, 0.165, 25.539], [8.465, 7.895, 23.782], [3.381, 2.43, 20.145], [3.151, 9.203, 21.724], [8.409, 3.897, 19.84], [6.714, 8.223, 25.596], [4.968, 2.649, 23.776], [6.719, 5.414, 25.538], [4.968, 4.12, 25.167], [1.368, 5.244, 21.514], [9.083, 8.264, 15.813], [10.221, 5.414, 25.543], [3.218, 5.415, 25.541], [3.219, 8.225, 25.594], [8.479, 0.117, 23.584], [1.47, 5.367, 23.584], [10.22, 0.163, 25.541], [10.217, 7.846, 20.341], [9.537, 3.151, 17.03], [8.468, 2.646, 23.781], [3.156, 6.501, 21.987], [10.09, 6.548, 21.98], [10.097, 4.123, 21.635], [1.467, 7.896, 23.783], [6.873, 8.284, 17.43], [3.198, 7.809, 20.259], [3.216, 6.785, 24.068], [6.716, 6.784, 24.07], [1.468, 9.37, 25.169], [8.888, 0.066, 16.873], [7.015, 6.445, 21.91], [3.433, 1.252, 21.882], [4.973, 0.122, 23.583], [10.22, 2.973, 25.591], [8.468, 9.369, 25.168], [6.716, 2.974, 25.592], [1.471, 2.646, 23.779], [1.47, 4.119, 25.168], [6.711, 2.56, 20.12], [3.22, 2.974, 25.593], [0.12, 1.411, 18.543], [4.858, 5.207, 21.366], [6.717, 1.536, 24.068], [5.008, 3.74, 19.964], [4.396, 9.258, 19.532], [8.472, 4.119, 25.168], [5.008, 10.294, 21.375], [8.717, 6.328, 19.959], [10.254, 10.023, 18.277], [10.22, 1.533, 24.067], [4.969, 5.37, 23.582], [2.978, 4.079, 21.298], [4.87, 8.007, 14.466], [5.065, 1.209, 19.786], [1.042, 9.539, 16.614], [2.647, 2.322, 18.198], [10.263, 7.863, 18.142], [10.088, 1.266, 21.956], [8.969, 9.36, 19.672], [4.726, 6.332, 14.568], [9.81, 6.84, 12.922], [4.547, 10.478, 17.682], [8.379, 1.326, 20.02], [6.64, 8.5, 14.583], [0.702, 3.989, 19.115], [8.308, 5.0, 17.762], [1.487, 1.765, 20.546], [4.063, 8.708, 15.813], [2.105, 6.888, 17.216], [0.996, 0.147, 15.144], [10.236, 9.23, 21.83], [7.467, 2.606, 14.762], [1.045, 3.097, 17.555], [6.88, 2.654, 17.99], [6.704, 9.284, 21.478], [1.726, 4.15, 16.446], [8.359, 5.278, 21.405], [10.123, 0.025, 14.174], [7.59, 9.124, 16.145], [0.587, 7.268, 16.568]]}, "structure_after_r2SCAN": {"cell_angstrom": [10.5, 10.5, 31.0], "elements": "O O O O O Si Si O Si Si Si Si O O O O O O Si O O O Si O Si Si O Si Si O O O O O O Si O O O O Si O O O O Si Si Si O O O Si Si Si O O O O O O O Si O O O Si O O Si Si O O Hf O O O Hf Hf O O O O Hf O O Hf O O Hf O Hf O O O Hf O O O O O Hf Hf O O O O O O O Hf O O O O O O O Hf Hf Hf Hf O O O O O Hf O O Hf Hf O O Hf Hf O O Hf Hf O Hf Hf O O Mo O O O O O O O O Pb O O O Pb O O O Mo O O Mo O O O Mo O Mo Mo", "tags": "0001110111010010110000111011001110100011000101001010110000100111100011111221121121211121112222111222211222222112111211222111222222121121121112211111111111111111111111111111", "positions_angstrom": [[0.65, 7.372, 8.857], [7.923, 1.244, 9.086], [8.606, 9.774, 6.073], [2.901, 2.908, 13.329], [2.919, 9.411, 10.64], [9.014, 6.503, 11.511], [7.054, 9.508, 6.516], [7.409, 6.216, 11.382], [8.276, 2.814, 9.398], [6.888, 5.496, 10.004], [3.577, 5.791, 7.448], [3.005, 8.145, 11.635], [9.646, 9.429, 8.381], [1.666, 3.479, 5.521], [9.183, 7.736, 10.507], [0.365, 2.667, 7.619], [0.762, 3.387, 12.109], [3.809, 7.028, 10.843], [6.63, 6.561, 7.251], [2.725, 1.775, 7.142], [2.504, 6.864, 6.849], [7.392, 6.573, 8.696], [2.952, 1.344, 12.899], [1.933, 1.048, 11.672], [7.391, 2.434, 13.128], [6.426, 0.661, 8.823], [5.691, 0.742, 10.277], [9.811, 3.624, 11.516], [10.016, 9.482, 6.812], [9.395, 3.806, 5.748], [9.654, 2.677, 10.215], [9.752, 5.158, 10.983], [3.831, 8.532, 12.985], [0.58, 0.2, 6.63], [7.204, 0.846, 12.587], [1.262, 1.297, 7.632], [8.175, 3.65, 8.061], [7.003, 2.709, 5.822], [7.391, 3.933, 10.21], [5.297, 5.225, 9.966], [0.353, 3.848, 6.472], [1.536, 0.612, 9.061], [5.041, 6.431, 7.54], [4.426, 0.816, 12.538], [3.737, 4.37, 6.702], [0.819, 6.838, 13.328], [5.783, 1.675, 6.131], [3.136, 2.977, 6.137], [8.717, 3.219, 12.641], [4.432, 2.27, 5.404], [2.472, 0.431, 14.178], [7.929, 3.869, 6.475], [3.745, 5.53, 10.274], [1.684, 10.461, 10.51], [6.676, 9.743, 8.088], [6.801, 7.912, 6.346], [5.627, 1.62, 7.766], [6.175, 0.134, 5.689], [0.994, 7.68, 14.688], [0.434, 5.36, 7.089], [0.163, 8.031, 6.396], [10.226, 8.519, 9.592], [0.364, 9.562, 10.654], [6.034, 2.85, 12.248], [1.554, 7.615, 12.099], [0.928, 6.899, 7.302], [2.892, 5.455, 8.879], [7.207, 5.324, 6.364], [5.799, 1.265, 11.82], [2.1, 4.124, 12.587], [3.043, 4.562, 11.346], [1.613, 5.408, 13.449], [9.678, 2.654, 20.213], [1.075, 0.272, 23.464], [9.819, 8.377, 25.474], [6.243, 1.486, 21.766], [7.651, 1.947, 16.568], [2.822, 1.688, 23.948], [9.929, 5.935, 16.334], [0.964, 9.516, 19.623], [6.323, 0.319, 25.419], [6.332, 0.287, 16.426], [9.82, 6.937, 23.951], [6.52, 4.212, 21.549], [4.301, 6.722, 19.857], [8.0, 10.517, 21.336], [4.57, 8.052, 23.661], [1.018, 6.875, 20.004], [1.086, 10.62, 21.415], [0.652, 1.845, 15.808], [4.571, 9.525, 25.049], [8.082, 5.523, 23.465], [2.821, 0.319, 25.421], [8.068, 8.049, 23.663], [2.988, 2.617, 20.06], [2.79, 9.363, 21.609], [8.045, 4.116, 19.743], [6.317, 8.378, 25.477], [4.571, 2.803, 23.657], [6.323, 5.568, 25.42], [4.572, 4.274, 25.048], [0.98, 5.417, 21.397], [8.927, 8.431, 15.58], [9.824, 5.568, 25.424], [2.822, 5.57, 25.422], [2.822, 8.379, 25.475], [8.082, 0.272, 23.465], [1.074, 5.522, 23.465], [9.824, 0.317, 25.422], [9.801, 7.987, 20.21], [9.237, 3.304, 16.94], [8.072, 2.8, 23.662], [2.77, 6.677, 21.856], [9.687, 6.699, 21.856], [9.714, 4.286, 21.54], [1.071, 8.05, 23.664], [6.941, 8.211, 17.376], [2.808, 7.998, 20.11], [2.82, 6.939, 23.95], [6.319, 6.939, 23.951], [1.072, 9.524, 25.05], [8.731, 0.177, 16.671], [6.549, 6.572, 21.794], [3.058, 1.415, 21.759], [4.576, 0.276, 23.464], [9.823, 3.128, 25.472], [8.072, 9.523, 25.05], [6.32, 3.129, 25.474], [1.074, 2.8, 23.661], [1.074, 4.274, 25.05], [6.321, 2.743, 20.026], [2.824, 3.128, 25.474], [-0.28, 1.596, 18.454], [4.485, 5.426, 21.258], [6.321, 1.69, 23.949], [4.63, 3.934, 19.899], [4.014, 9.462, 19.388], [8.075, 4.274, 25.049], [4.637, 10.462, 21.248], [8.279, 6.536, 19.865], [10.056, 10.182, 18.17], [9.823, 1.687, 23.948], [4.573, 5.524, 23.463], [2.58, 4.251, 21.2], [4.605, 8.03, 14.596], [4.685, 1.409, 19.665], [0.87, 9.654, 16.523], [2.268, 2.445, 18.113], [9.926, 8.039, 18.01], [9.7, 1.414, 21.841], [8.688, 9.615, 19.518], [4.578, 6.355, 14.782], [9.724, 6.754, 12.953], [4.164, 10.757, 17.568], [7.993, 1.536, 19.923], [6.346, 8.627, 14.603], [0.372, 4.168, 19.055], [7.896, 5.134, 17.634], [1.105, 1.916, 20.463], [3.816, 8.744, 15.941], [1.796, 6.99, 17.305], [0.851, 0.293, 15.077], [9.87, 9.373, 21.698], [7.296, 2.555, 14.722], [0.686, 3.275, 17.491], [6.571, 2.862, 17.898], [6.339, 9.457, 21.316], [1.412, 4.305, 16.387], [7.956, 5.44, 21.3], [10.119, 0.093, 13.953], [7.435, 9.185, 16.096], [0.344, 7.378, 16.514]]}, "run_times": ["melt and quench of 2 cells with the learned potential PET-MAD, 64 runs (172 atoms): 2,298 to 9,386 s each on 4 vCPUs (AMD EPYC, Intel Xeon).", "r²SCAN relaxation, 128 runs (172 atoms): 112 to 1,208 s each on 16 vCPUs (AMD EPYC, Intel Xeon).", "HSE06 single point, 4 runs (172 atoms): 526 to 946 s each on 16 vCPUs (AMD EPYC, Intel Xeon)."]}